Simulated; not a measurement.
{"formula": "Li6HfTi2N6", "space_group": "P-3", "property": "electric field gradients and quadrupole couplings", "method": {"name": "r²SCAN", "program": "dft", "known_error": "In our tests on 74 crystals, 83 quadrupole couplings of various elements lay typically 10% from the measured ones, and within 25% four times in five, though small ones can be far off."}, "notes": ["The gradients are for atoms at rest. Vzz is the tensor's principal value of largest size. A coupling is the size of eQVzz/h, for the isotope's tabulated quadrupole moment Q (Stone, IAEA, INDC(NDS)-0833, 2021).", "Spin–orbit coupling is left out, which can move the gradients at and beside Hf. In our tests it moved some heavy elements' by next to nothing, and Bi's in Bi₂Se₃ by over half.", "The remaining notes are on the crystal's structure and ground state.", "The gap in r²SCAN is typically 20 to 30% too narrow, by our tests."], "caution": "Some of these results are doubtful; see the notes after them.", "values": {"sites": {"Li": {"Vzz_1e21_V_per_m2": -0.088, "asymmetry": 0.98, "isotope": "7Li", "quadrupole_coupling_size_MHz": 0.085, "highest_NQR_line_MHz": 0.049}, "Hf": {"Vzz_1e21_V_per_m2": 5.87, "asymmetry": 0.0, "isotope": "177Hf", "quadrupole_coupling_size_MHz": 478, "highest_NQR_line_MHz": 102}, "Ti": {"Vzz_1e21_V_per_m2": 2.07, "asymmetry": 0.0, "isotope": "49Ti", "quadrupole_coupling_size_MHz": 12.4, "highest_NQR_line_MHz": 2.65}, "N": {"Vzz_1e21_V_per_m2": 1.73, "asymmetry": 0.59, "Vzz_axis": "at 80° to its shortest bond (to Li)", "isotope": "14N", "quadrupole_coupling_size_MHz": 0.856, "highest_NQR_line_MHz": 0.768}}}, "structure": {"cell": {"a": 5.457, "c": 5.388}, "sites": [["Li", "6g", 0.0284, 0.3516, 0.3761], ["Hf", "1a", 0, 0, 0], ["Ti", "2d", "1/3", "2/3", 0.9557], ["N", "6g", 0.0162, 0.3463, 0.7807]], "relaxed_in": "r²SCAN", "starting_structure": "a calculated one, made by putting other elements into a structure from the Materials Project or the Crystallography Open Database and relaxing it with the learned potential PET-OMat"}, "ground_state": {"method": "r²SCAN", "program": "dft", "energy_above_hull_meV_per_atom": 23, "magnetic_order": "none"}, "notes_on_the_results": {"notes": ["By Löwdin's projections, N's p orbital along the axis of Vzz holds 1.49 electrons, and the two across it 1.52 each on average. These counts move charge from anions to cations, so they compare only between sites with like neighbours, and to about 0.03 electron. In our tests an imbalance of under 0.2 electron followed the gradient poorly.", "Where the asymmetry is near 1, Vzz's sign and axis say little."]}, "run_times": {"this_property": ["r²SCAN single point with electric field gradients (15 atoms, 324 k-points): 17 s on 4 vCPUs (Intel Xeon).", "r²SCAN single point (15 atoms, 324 k-points): 23 s on 4 vCPUs (Intel Xeon).", "Together these used 2.7 vCPU-minutes."]}}